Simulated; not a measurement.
{"series": "interstitial H in a stack of Si₃N₄ on the polar faces of GaN, by its depth at interface 1, the Ga face, (0001), of GaN under Si₃N₄", "what_changes": "its depth, and with it the local bonds and strain, and the potential of any built-in field, which in a glass is an accident of this small cell", "about": "These values are gathered from the members' own records, and the series may have further members that aren't given here. A pair of members is compared in the methods that have both. The methods disagree on it if two put it in opposite orders, each by more than any stated margin, and it's otherwise too close to tell if one is within that margin. Signs are counted likewise. A percentage is null where the mean size is within the margin. Agreement between methods doesn't show that they're right.", "quantities": [{"quantity": "the formation energy of charge −1, in eV, with atoms exchanged with their elements and the Fermi level at the valence edge of GaN", "methods_and_checks": ["Plane-wave PAW DFT, with waves that fade out about a cutoff of 510 eV and end at 561, the one k-point (¼, ¼, ¼) and 0.01 eV of Gaussian smearing. The meta-GGA r²SCAN and the screened hybrid HSE06 each relaxed all the atoms, at a fixed lattice. Each cell is a periodic stack of 200 to 350 atoms or so, and a charge's images are corrected for in a model of layered dielectrics. Each charge has the lowest form that a search found near that site with the charge kept at the defect. Where a level lies outside the stack's gap, one of its charges is only metastable, and may lie several eV over a form that gives its carrier to the bands. A layer's band edges are calculated apart, in the same functional on a k-mesh, and lined up by the potential at its inner atoms. They are the bulk material's, and lack a thin layer's confinement, though a monolayer's are those of the lone sheet. A crystal's have r²SCAN's shift from spin–orbit coupling, which nothing else has, and a glass's lie in the tails of its bands. Against 10 measured levels of dangling bonds at Si and SiC under SiO₂, HSE06 was 0.58 eV off on average (28% of the gap). That failed our check, as it did no better between like cases than predicting no change. On Si its +1/0 levels were on average 0.31 eV too low (28%), and its 0/−1 levels 0.13 eV too high (12%). On SiC those of a C adatom over a second-layer C, which may not be the measured centre, were 2.01 eV too high (62%). On the hollow site, which was tried afterwards, its +1/0 level was 0.43 eV too low (13%), and its 0/−1 level 0.92 eV too high (28%). Against 46 measured levels of main-group defects in bulk crystals, placed in the middle of such stacks' channels, HSE06 gave a value for 43, and was 0.13 eV off on average (7% of the gap). That missed our marks, but beat predicting no change between like cases. Against 24 measured levels of transition metals placed likewise, HSE06 was 0.18 eV off on average (13% of the gap). That passed our check. Against 9 measured levels in insulators, which are less surely assigned, HSE06 gave a value for 7, and was 0.54 eV off on average (8% of the insulator's calculated gap), mostly too low. That missed our marks, but beat predicting no change between like cases. Against 36 measured valence offsets at insulators, HSE06 was 0.73 eV off on average (36% of their size), mostly too low. That missed our marks, but beat predicting no change between like cases. HSE06's isotropic hyperfine couplings were a median of 22% from 9 measured ones. That missed our marks, but beat predicting no change between like cases."], "members": [{"member": "4.7 Å into the GaN from interface 2, the N face, (000-1), of GaN under Si₃N₄ (started beside N71)", "HSE06": 5.01, "HISS": 5.54, "r²SCAN": 4.39}, {"member": "2.5 Å into the GaN from interface 1, the Ga face, (0001), of GaN under Si₃N₄ (started beside N133)", "HSE06": 4.84, "HISS": 5.38, "r²SCAN": 4.23}, {"member": "2.5 Å into the GaN from interface 1, the Ga face, (0001), of GaN under Si₃N₄ (started beside N104)", "note": "In HSE06's charge 0 the H is no atom or hydride, but still a proton on an anion, and each electron beyond charge +1 lies on the stack's own atoms beside it.", "HSE06": 4.89, "HISS": 5.43, "r²SCAN": 4.26}, {"member": "0.9 Å into the amorphous Si₃N₄ from interface 1, the Ga face, (0001), of GaN under Si₃N₄ (started beside N253)", "note": "In HSE06's charge 0 and −1 one of the stack's own H atoms has left its bond (Ga136–H159 and N155–H156) to form H₂, which makes another defect. Its energy and levels include that reaction.", "HSE06": 3.16, "HISS": 3.62, "r²SCAN": 2.44}, {"member": "1.5 Å into the amorphous Si₃N₄ from interface 1, the Ga face, (0001), of GaN under Si₃N₄ (started beside N240)", "note": "In HSE06's charge +2 and +1 one of the stack's own H atoms has left its bond (Ga137–H160), which makes another defect. Its energy and levels include that reaction. In HSE06's charge 0 the H is no atom or hydride, but still a proton on an anion, and each electron beyond charge +1 lies on the stack's own atoms beside it.", "HSE06": 3.32, "HISS": 3.59, "r²SCAN": 2.73}, {"member": "4.9 Å into the amorphous Si₃N₄ from interface 1, the Ga face, (0001), of GaN under Si₃N₄ (started beside N262)", "HSE06": 3.46, "HISS": 3.91, "r²SCAN": 2.86}, {"member": "5.3 Å into the amorphous Si₃N₄ from interface 2, the N face, (000-1), of GaN under Si₃N₄ (started beside N267)", "note": "Its own record counts from the other face of GaN, whose edge differs by -0.08 eV in HSE06.", "HSE06": 3.17, "HISS": 3.53, "r²SCAN": 2.54}], "agreement": {"margin": 0.05, "all methods": {"on_each_member's_sign": {"agree": 7, "disagree": 0}, "on_each_pair's_order": {"agree": 18, "disagree": 1, "too_close_to_tell": 2}}, "HISS against HSE06": {"on_each_member's_sign": {"agree": 7, "disagree": 0}, "on_each_pair's_order": {"agree": 18, "disagree": 0, "too_close_to_tell": 3}, "mean_difference": 0.45, "mean_absolute_difference_as_percent_of_the_mean_size": 11.3, "mean_absolute_difference_in_changes_between_members_as_percent_of_their_mean_size": 11.9}, "r²SCAN against HSE06": {"on_each_member's_sign": {"agree": 7, "disagree": 0}, "on_each_pair's_order": {"agree": 19, "disagree": 0, "too_close_to_tell": 2}, "mean_difference": -0.629, "mean_absolute_difference_as_percent_of_the_mean_size": 15.8, "mean_absolute_difference_in_changes_between_members_as_percent_of_their_mean_size": 4.5}}}, {"quantity": "the level 0/−1, in eV over the valence edge of GaN", "methods_and_checks": ["Plane-wave PAW DFT, with waves that fade out about a cutoff of 510 eV and end at 561, the one k-point (¼, ¼, ¼) and 0.01 eV of Gaussian smearing. The meta-GGA r²SCAN and the screened hybrid HSE06 each relaxed all the atoms, at a fixed lattice. Each cell is a periodic stack of 200 to 350 atoms or so, and a charge's images are corrected for in a model of layered dielectrics. Each charge has the lowest form that a search found near that site with the charge kept at the defect. Where a level lies outside the stack's gap, one of its charges is only metastable, and may lie several eV over a form that gives its carrier to the bands. A layer's band edges are calculated apart, in the same functional on a k-mesh, and lined up by the potential at its inner atoms. They are the bulk material's, and lack a thin layer's confinement, though a monolayer's are those of the lone sheet. A crystal's have r²SCAN's shift from spin–orbit coupling, which nothing else has, and a glass's lie in the tails of its bands. Against 10 measured levels of dangling bonds at Si and SiC under SiO₂, HSE06 was 0.58 eV off on average (28% of the gap). That failed our check, as it did no better between like cases than predicting no change. On Si its +1/0 levels were on average 0.31 eV too low (28%), and its 0/−1 levels 0.13 eV too high (12%). On SiC those of a C adatom over a second-layer C, which may not be the measured centre, were 2.01 eV too high (62%). On the hollow site, which was tried afterwards, its +1/0 level was 0.43 eV too low (13%), and its 0/−1 level 0.92 eV too high (28%). Against 46 measured levels of main-group defects in bulk crystals, placed in the middle of such stacks' channels, HSE06 gave a value for 43, and was 0.13 eV off on average (7% of the gap). That missed our marks, but beat predicting no change between like cases. Against 24 measured levels of transition metals placed likewise, HSE06 was 0.18 eV off on average (13% of the gap). That passed our check. Against 9 measured levels in insulators, which are less surely assigned, HSE06 gave a value for 7, and was 0.54 eV off on average (8% of the insulator's calculated gap), mostly too low. That missed our marks, but beat predicting no change between like cases. Against 36 measured valence offsets at insulators, HSE06 was 0.73 eV off on average (36% of their size), mostly too low. That missed our marks, but beat predicting no change between like cases. HSE06's isotropic hyperfine couplings were a median of 22% from 9 measured ones. That missed our marks, but beat predicting no change between like cases."], "members": [{"member": "in charge 0, 4.9 Å into the GaN from interface 2, the N face, (000-1), of GaN under Si₃N₄; in charge −1, 4.7 Å into the GaN from interface 2, the N face, (000-1), of GaN under Si₃N₄ (started beside N71)", "note": "In HSE06 these two charges are never the lowest together.", "HSE06": 2.01, "HISS": 2.41, "TASK": 1.46, "r²SCAN": 1.48}, {"member": "in charge 0, 3.7 Å into the GaN from interface 1, the Ga face, (0001), of GaN under Si₃N₄; in charge −1, 2.5 Å into the GaN from interface 1, the Ga face, (0001), of GaN under Si₃N₄ (started beside N104)", "note": "In HSE06 these two charges are never the lowest together. In HSE06's charge 0 the H is no atom or hydride, but still a proton on an anion, and each electron beyond charge +1 lies on the stack's own atoms beside it.", "HSE06": 2.39, "TASK": 1.82, "r²SCAN": 1.84}, {"member": "in charge 0, 2.3 Å into the GaN from interface 1, the Ga face, (0001), of GaN under Si₃N₄; in charge −1, 2.5 Å into the GaN from interface 1, the Ga face, (0001), of GaN under Si₃N₄ (started beside N133)", "note": "In HSE06 these two charges are never the lowest together."}, {"member": "in charge 0, 1.0 Å into the amorphous Si₃N₄ from interface 1, the Ga face, (0001), of GaN under Si₃N₄; in charge −1, 0.9 Å into the amorphous Si₃N₄ from interface 1, the Ga face, (0001), of GaN under Si₃N₄ (started beside N253)", "note": "In HSE06 these two charges are never the lowest together. In HSE06's charge 0 and −1 one of the stack's own H atoms has left its bond (Ga136–H159 and N155–H156) to form H₂, which makes another defect. Its energy and levels include that reaction.", "HSE06": 1.37, "HISS": 1.72, "TASK": 0.79, "r²SCAN": 0.75}, {"member": "in charge 0, 2.7 Å into the amorphous Si₃N₄ from interface 1, the Ga face, (0001), of GaN under Si₃N₄; in charge −1, 1.5 Å into the amorphous Si₃N₄ from interface 1, the Ga face, (0001), of GaN under Si₃N₄ (started beside N240)", "note": "In HSE06 these two charges are never the lowest together. In HSE06's charge +2 and +1 one of the stack's own H atoms has left its bond (Ga137–H160), which makes another defect. Its energy and levels include that reaction. In HSE06's charge 0 the H is no atom or hydride, but still a proton on an anion, and each electron beyond charge +1 lies on the stack's own atoms beside it.", "HSE06": 2.59, "HISS": 3.05, "r²SCAN": 1.99}, {"member": "in charge 0, 5.0 Å into the amorphous Si₃N₄ from interface 1, the Ga face, (0001), of GaN under Si₃N₄; in charge −1, 4.9 Å into the amorphous Si₃N₄ from interface 1, the Ga face, (0001), of GaN under Si₃N₄ (started beside N262)", "note": "In HSE06 these two charges are never the lowest together.", "HSE06": 1.41, "HISS": 1.77, "TASK": 0.88, "r²SCAN": 0.96}]}, {"quantity": "the formation energy of charge 0, in eV, with atoms exchanged with their elements", "methods_and_checks": ["Plane-wave PAW DFT, with waves that fade out about a cutoff of 510 eV and end at 561, the one k-point (¼, ¼, ¼) and 0.01 eV of Gaussian smearing. The meta-GGA r²SCAN and the screened hybrid HSE06 each relaxed all the atoms, at a fixed lattice. Each cell is a periodic stack of 200 to 350 atoms or so, and a charge's images are corrected for in a model of layered dielectrics. Each charge has the lowest form that a search found near that site with the charge kept at the defect. Where a level lies outside the stack's gap, one of its charges is only metastable, and may lie several eV over a form that gives its carrier to the bands. A layer's band edges are calculated apart, in the same functional on a k-mesh, and lined up by the potential at its inner atoms. They are the bulk material's, and lack a thin layer's confinement, though a monolayer's are those of the lone sheet. A crystal's have r²SCAN's shift from spin–orbit coupling, which nothing else has, and a glass's lie in the tails of its bands. Against 10 measured levels of dangling bonds at Si and SiC under SiO₂, HSE06 was 0.58 eV off on average (28% of the gap). That failed our check, as it did no better between like cases than predicting no change. On Si its +1/0 levels were on average 0.31 eV too low (28%), and its 0/−1 levels 0.13 eV too high (12%). On SiC those of a C adatom over a second-layer C, which may not be the measured centre, were 2.01 eV too high (62%). On the hollow site, which was tried afterwards, its +1/0 level was 0.43 eV too low (13%), and its 0/−1 level 0.92 eV too high (28%). Against 46 measured levels of main-group defects in bulk crystals, placed in the middle of such stacks' channels, HSE06 gave a value for 43, and was 0.13 eV off on average (7% of the gap). That missed our marks, but beat predicting no change between like cases. Against 24 measured levels of transition metals placed likewise, HSE06 was 0.18 eV off on average (13% of the gap). That passed our check. Against 9 measured levels in insulators, which are less surely assigned, HSE06 gave a value for 7, and was 0.54 eV off on average (8% of the insulator's calculated gap), mostly too low. That missed our marks, but beat predicting no change between like cases. Against 36 measured valence offsets at insulators, HSE06 was 0.73 eV off on average (36% of their size), mostly too low. That missed our marks, but beat predicting no change between like cases. HSE06's isotropic hyperfine couplings were a median of 22% from 9 measured ones. That missed our marks, but beat predicting no change between like cases."], "members": [{"member": "4.9 Å into the GaN from interface 2, the N face, (000-1), of GaN under Si₃N₄ (started beside N71)", "HSE06": 3.01, "HISS": 3.13, "r²SCAN": 2.92}, {"member": "3.7 Å into the GaN from interface 1, the Ga face, (0001), of GaN under Si₃N₄ (started beside N104)", "note": "In HSE06's charge 0 the H is no atom or hydride, but still a proton on an anion, and each electron beyond charge +1 lies on the stack's own atoms beside it.", "HSE06": 2.5, "HISS": 2.55, "r²SCAN": 2.42}, {"member": "2.3 Å into the GaN from interface 1, the Ga face, (0001), of GaN under Si₃N₄ (started beside N133)"}, {"member": "1.0 Å into the amorphous Si₃N₄ from interface 1, the Ga face, (0001), of GaN under Si₃N₄ (started beside N253)", "note": "In HSE06's charge 0 and −1 one of the stack's own H atoms has left its bond (Ga136–H159 and N155–H156) to form H₂, which makes another defect. Its energy and levels include that reaction.", "HSE06": 1.79, "HISS": 1.89, "r²SCAN": 1.69}, {"member": "2.7 Å into the amorphous Si₃N₄ from interface 1, the Ga face, (0001), of GaN under Si₃N₄ (started beside N240)", "note": "In HSE06's charge +2 and +1 one of the stack's own H atoms has left its bond (Ga137–H160), which makes another defect. Its energy and levels include that reaction. In HSE06's charge 0 the H is no atom or hydride, but still a proton on an anion, and each electron beyond charge +1 lies on the stack's own atoms beside it.", "HSE06": 0.73, "HISS": 0.54, "r²SCAN": 0.73}, {"member": "5.0 Å into the amorphous Si₃N₄ from interface 1, the Ga face, (0001), of GaN under Si₃N₄ (started beside N262)", "HSE06": 2.05, "HISS": 2.14, "r²SCAN": 1.9}]}, {"quantity": "the level +1/−1, in eV over the valence edge of GaN", "methods_and_checks": ["Plane-wave PAW DFT, with waves that fade out about a cutoff of 510 eV and end at 561, the one k-point (¼, ¼, ¼) and 0.01 eV of Gaussian smearing. The meta-GGA r²SCAN and the screened hybrid HSE06 each relaxed all the atoms, at a fixed lattice. Each cell is a periodic stack of 200 to 350 atoms or so, and a charge's images are corrected for in a model of layered dielectrics. Each charge has the lowest form that a search found near that site with the charge kept at the defect. Where a level lies outside the stack's gap, one of its charges is only metastable, and may lie several eV over a form that gives its carrier to the bands. A layer's band edges are calculated apart, in the same functional on a k-mesh, and lined up by the potential at its inner atoms. They are the bulk material's, and lack a thin layer's confinement, though a monolayer's are those of the lone sheet. A crystal's have r²SCAN's shift from spin–orbit coupling, which nothing else has, and a glass's lie in the tails of its bands. Against 10 measured levels of dangling bonds at Si and SiC under SiO₂, HSE06 was 0.58 eV off on average (28% of the gap). That failed our check, as it did no better between like cases than predicting no change. On Si its +1/0 levels were on average 0.31 eV too low (28%), and its 0/−1 levels 0.13 eV too high (12%). On SiC those of a C adatom over a second-layer C, which may not be the measured centre, were 2.01 eV too high (62%). On the hollow site, which was tried afterwards, its +1/0 level was 0.43 eV too low (13%), and its 0/−1 level 0.92 eV too high (28%). Against 46 measured levels of main-group defects in bulk crystals, placed in the middle of such stacks' channels, HSE06 gave a value for 43, and was 0.13 eV off on average (7% of the gap). That missed our marks, but beat predicting no change between like cases. Against 24 measured levels of transition metals placed likewise, HSE06 was 0.18 eV off on average (13% of the gap). That passed our check. Against 9 measured levels in insulators, which are less surely assigned, HSE06 gave a value for 7, and was 0.54 eV off on average (8% of the insulator's calculated gap), mostly too low. That missed our marks, but beat predicting no change between like cases. Against 36 measured valence offsets at insulators, HSE06 was 0.73 eV off on average (36% of their size), mostly too low. That missed our marks, but beat predicting no change between like cases. HSE06's isotropic hyperfine couplings were a median of 22% from 9 measured ones. That missed our marks, but beat predicting no change between like cases."], "members": [{"member": "in charge +1, 5.2 Å into the GaN from interface 2, the N face, (000-1), of GaN under Si₃N₄; in charge −1, 4.7 Å into the GaN from interface 2, the N face, (000-1), of GaN under Si₃N₄ (started beside N71)", "HSE06": 3.23, "HISS": 3.73, "TASK": 2.75, "r²SCAN": 2.6}, {"member": "in charge +1, 4.0 Å into the GaN from interface 1, the Ga face, (0001), of GaN under Si₃N₄; in charge −1, 2.5 Å into the GaN from interface 1, the Ga face, (0001), of GaN under Si₃N₄ (started beside N104)", "note": "In HSE06's charge 0 the H is no atom or hydride, but still a proton on an anion, and each electron beyond charge +1 lies on the stack's own atoms beside it.", "HSE06": 2.83, "HISS": 3.31, "TASK": 2.39, "r²SCAN": 2.22}, {"member": "in charge +1, 1.4 Å into the GaN from interface 1, the Ga face, (0001), of GaN under Si₃N₄; in charge −1, 2.5 Å into the GaN from interface 1, the Ga face, (0001), of GaN under Si₃N₄ (started beside N133)", "HSE06": 2.82, "HISS": 3.3, "TASK": 2.39, "r²SCAN": 2.21}, {"member": "in charge +1, 1.5 Å into the amorphous Si₃N₄ from interface 1, the Ga face, (0001), of GaN under Si₃N₄; in charge −1, 0.9 Å into the amorphous Si₃N₄ from interface 1, the Ga face, (0001), of GaN under Si₃N₄ (started beside N253)", "note": "In HSE06's charge 0 and −1 one of the stack's own H atoms has left its bond (Ga136–H159 and N155–H156) to form H₂, which makes another defect. Its energy and levels include that reaction.", "HSE06": 2.9, "HISS": 3.36, "TASK": 2.35, "r²SCAN": 2.23}, {"member": "in charge +1, 1.8 Å into the amorphous Si₃N₄ from interface 1, the Ga face, (0001), of GaN under Si₃N₄; in charge −1, 1.5 Å into the amorphous Si₃N₄ from interface 1, the Ga face, (0001), of GaN under Si₃N₄ (started beside N240)", "note": "In HSE06's charge +2 and +1 one of the stack's own H atoms has left its bond (Ga137–H160), which makes another defect. Its energy and levels include that reaction. In HSE06's charge 0 the H is no atom or hydride, but still a proton on an anion, and each electron beyond charge +1 lies on the stack's own atoms beside it.", "HSE06": 2.93, "HISS": 3.28, "TASK": 2.43, "r²SCAN": 2.34}, {"member": "in charge +1, 1.5 Å into the amorphous Si₃N₄ from interface 1, the Ga face, (0001), of GaN under Si₃N₄; in charge −1, 4.9 Å into the amorphous Si₃N₄ from interface 1, the Ga face, (0001), of GaN under Si₃N₄ (started beside N262)", "HSE06": 3.05, "HISS": 3.51, "TASK": 2.55, "r²SCAN": 2.44}, {"member": "in charge +1, 4.7 Å into the amorphous Si₃N₄ from interface 2, the N face, (000-1), of GaN under Si₃N₄; in charge −1, 5.3 Å into the amorphous Si₃N₄ from interface 2, the N face, (000-1), of GaN under Si₃N₄ (started beside N267)", "note": "Its own record counts from the other face of GaN, whose edge differs by -0.08 eV in HSE06.", "HISS": 3.47, "TASK": 2.62, "r²SCAN": 2.46}]}, {"quantity": "the level +1/0, in eV over the valence edge of GaN", "methods_and_checks": ["Plane-wave PAW DFT, with waves that fade out about a cutoff of 510 eV and end at 561, the one k-point (¼, ¼, ¼) and 0.01 eV of Gaussian smearing. The meta-GGA r²SCAN and the screened hybrid HSE06 each relaxed all the atoms, at a fixed lattice. Each cell is a periodic stack of 200 to 350 atoms or so, and a charge's images are corrected for in a model of layered dielectrics. Each charge has the lowest form that a search found near that site with the charge kept at the defect. Where a level lies outside the stack's gap, one of its charges is only metastable, and may lie several eV over a form that gives its carrier to the bands. A layer's band edges are calculated apart, in the same functional on a k-mesh, and lined up by the potential at its inner atoms. They are the bulk material's, and lack a thin layer's confinement, though a monolayer's are those of the lone sheet. A crystal's have r²SCAN's shift from spin–orbit coupling, which nothing else has, and a glass's lie in the tails of its bands. Against 10 measured levels of dangling bonds at Si and SiC under SiO₂, HSE06 was 0.58 eV off on average (28% of the gap). That failed our check, as it did no better between like cases than predicting no change. On Si its +1/0 levels were on average 0.31 eV too low (28%), and its 0/−1 levels 0.13 eV too high (12%). On SiC those of a C adatom over a second-layer C, which may not be the measured centre, were 2.01 eV too high (62%). On the hollow site, which was tried afterwards, its +1/0 level was 0.43 eV too low (13%), and its 0/−1 level 0.92 eV too high (28%). Against 46 measured levels of main-group defects in bulk crystals, placed in the middle of such stacks' channels, HSE06 gave a value for 43, and was 0.13 eV off on average (7% of the gap). That missed our marks, but beat predicting no change between like cases. Against 24 measured levels of transition metals placed likewise, HSE06 was 0.18 eV off on average (13% of the gap). That passed our check. Against 9 measured levels in insulators, which are less surely assigned, HSE06 gave a value for 7, and was 0.54 eV off on average (8% of the insulator's calculated gap), mostly too low. That missed our marks, but beat predicting no change between like cases. Against 36 measured valence offsets at insulators, HSE06 was 0.73 eV off on average (36% of their size), mostly too low. That missed our marks, but beat predicting no change between like cases. HSE06's isotropic hyperfine couplings were a median of 22% from 9 measured ones. That missed our marks, but beat predicting no change between like cases."], "members": [{"member": "in charge +1, 5.2 Å into the GaN from interface 2, the N face, (000-1), of GaN under Si₃N₄; in charge 0, 4.9 Å into the GaN from interface 2, the N face, (000-1), of GaN under Si₃N₄ (started beside N71)", "note": "In HSE06 these two charges are never the lowest together.", "HSE06": 4.46, "HISS": 5.06, "TASK": 4.04, "r²SCAN": 3.72}, {"member": "in charge +1, 4.0 Å into the GaN from interface 1, the Ga face, (0001), of GaN under Si₃N₄; in charge 0, 3.7 Å into the GaN from interface 1, the Ga face, (0001), of GaN under Si₃N₄ (started beside N104)", "note": "In HSE06 these two charges are never the lowest together. In HSE06's charge 0 the H is no atom or hydride, but still a proton on an anion, and each electron beyond charge +1 lies on the stack's own atoms beside it.", "HSE06": 3.27, "HISS": 3.75, "TASK": 2.97, "r²SCAN": 2.61}, {"member": "in charge +1, 1.4 Å into the GaN from interface 1, the Ga face, (0001), of GaN under Si₃N₄; in charge 0, 2.3 Å into the GaN from interface 1, the Ga face, (0001), of GaN under Si₃N₄ (started beside N133)", "note": "In HSE06 these two charges are never the lowest together."}, {"member": "in charge +1, 1.5 Å into the amorphous Si₃N₄ from interface 1, the Ga face, (0001), of GaN under Si₃N₄; in charge 0, 1.0 Å into the amorphous Si₃N₄ from interface 1, the Ga face, (0001), of GaN under Si₃N₄ (started beside N253)", "note": "In HSE06 these two charges are never the lowest together. In HSE06's charge 0 and −1 one of the stack's own H atoms has left its bond (Ga136–H159 and N155–H156) to form H₂, which makes another defect. Its energy and levels include that reaction.", "HSE06": 4.43, "HISS": 5.0, "TASK": 3.9, "r²SCAN": 3.71}, {"member": "in charge +1, 1.8 Å into the amorphous Si₃N₄ from interface 1, the Ga face, (0001), of GaN under Si₃N₄; in charge 0, 2.7 Å into the amorphous Si₃N₄ from interface 1, the Ga face, (0001), of GaN under Si₃N₄ (started beside N240)", "note": "In HSE06 these two charges are never the lowest together. In HSE06's charge +2 and +1 one of the stack's own H atoms has left its bond (Ga137–H160), which makes another defect. Its energy and levels include that reaction. In HSE06's charge 0 the H is no atom or hydride, but still a proton on an anion, and each electron beyond charge +1 lies on the stack's own atoms beside it.", "HSE06": 3.27, "HISS": 3.51, "TASK": 2.84, "r²SCAN": 2.68}, {"member": "in charge +1, 1.5 Å into the amorphous Si₃N₄ from interface 1, the Ga face, (0001), of GaN under Si₃N₄; in charge 0, 5.0 Å into the amorphous Si₃N₄ from interface 1, the Ga face, (0001), of GaN under Si₃N₄ (started beside N262)", "note": "In HSE06 these two charges are never the lowest together.", "HISS": 5.24}]}, {"quantity": "the formation energy of charge +1, in eV, with atoms exchanged with their elements and the Fermi level at the valence edge of GaN", "methods_and_checks": ["Plane-wave PAW DFT, with waves that fade out about a cutoff of 510 eV and end at 561, the one k-point (¼, ¼, ¼) and 0.01 eV of Gaussian smearing. The meta-GGA r²SCAN and the screened hybrid HSE06 each relaxed all the atoms, at a fixed lattice. Each cell is a periodic stack of 200 to 350 atoms or so, and a charge's images are corrected for in a model of layered dielectrics. Each charge has the lowest form that a search found near that site with the charge kept at the defect. Where a level lies outside the stack's gap, one of its charges is only metastable, and may lie several eV over a form that gives its carrier to the bands. A layer's band edges are calculated apart, in the same functional on a k-mesh, and lined up by the potential at its inner atoms. They are the bulk material's, and lack a thin layer's confinement, though a monolayer's are those of the lone sheet. A crystal's have r²SCAN's shift from spin–orbit coupling, which nothing else has, and a glass's lie in the tails of its bands. Against 10 measured levels of dangling bonds at Si and SiC under SiO₂, HSE06 was 0.58 eV off on average (28% of the gap). That failed our check, as it did no better between like cases than predicting no change. On Si its +1/0 levels were on average 0.31 eV too low (28%), and its 0/−1 levels 0.13 eV too high (12%). On SiC those of a C adatom over a second-layer C, which may not be the measured centre, were 2.01 eV too high (62%). On the hollow site, which was tried afterwards, its +1/0 level was 0.43 eV too low (13%), and its 0/−1 level 0.92 eV too high (28%). Against 46 measured levels of main-group defects in bulk crystals, placed in the middle of such stacks' channels, HSE06 gave a value for 43, and was 0.13 eV off on average (7% of the gap). That missed our marks, but beat predicting no change between like cases. Against 24 measured levels of transition metals placed likewise, HSE06 was 0.18 eV off on average (13% of the gap). That passed our check. Against 9 measured levels in insulators, which are less surely assigned, HSE06 gave a value for 7, and was 0.54 eV off on average (8% of the insulator's calculated gap), mostly too low. That missed our marks, but beat predicting no change between like cases. Against 36 measured valence offsets at insulators, HSE06 was 0.73 eV off on average (36% of their size), mostly too low. That missed our marks, but beat predicting no change between like cases. HSE06's isotropic hyperfine couplings were a median of 22% from 9 measured ones. That missed our marks, but beat predicting no change between like cases."], "members": [{"member": "5.2 Å into the GaN from interface 2, the N face, (000-1), of GaN under Si₃N₄ (started beside N71)", "HSE06": -1.45, "HISS": -1.92, "r²SCAN": -0.8}, {"member": "4.0 Å into the GaN from interface 1, the Ga face, (0001), of GaN under Si₃N₄ (started beside N104)", "note": "In HSE06's charge 0 the H is no atom or hydride, but still a proton on an anion, and each electron beyond charge +1 lies on the stack's own atoms beside it.", "HSE06": -0.77, "HISS": -1.2, "r²SCAN": -0.19}, {"member": "1.4 Å into the GaN from interface 1, the Ga face, (0001), of GaN under Si₃N₄ (started beside N133)", "HSE06": -0.8, "HISS": -1.23, "r²SCAN": -0.2}, {"member": "1.5 Å into the amorphous Si₃N₄ from interface 1, the Ga face, (0001), of GaN under Si₃N₄ (started beside N253)", "note": "In HSE06's charge 0 and −1 one of the stack's own H atoms has left its bond (Ga136–H159 and N155–H156) to form H₂, which makes another defect. Its energy and levels include that reaction.", "HISS": -3.1}, {"member": "1.5 Å into the amorphous Si₃N₄ from interface 1, the Ga face, (0001), of GaN under Si₃N₄ (started beside N262)", "HISS": -3.1}, {"member": "1.8 Å into the amorphous Si₃N₄ from interface 1, the Ga face, (0001), of GaN under Si₃N₄ (started beside N240)", "note": "In HSE06's charge +2 and +1 one of the stack's own H atoms has left its bond (Ga137–H160), which makes another defect. Its energy and levels include that reaction. In HSE06's charge 0 the H is no atom or hydride, but still a proton on an anion, and each electron beyond charge +1 lies on the stack's own atoms beside it.", "HSE06": -2.54, "r²SCAN": -1.95}, {"member": "4.7 Å into the amorphous Si₃N₄ from interface 2, the N face, (000-1), of GaN under Si₃N₄ (started beside N267)", "note": "Its own record counts from the other face of GaN, whose edge differs by -0.08 eV in HSE06.", "HISS": -3.4, "r²SCAN": -2.37}]}]}